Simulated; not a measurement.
{"formula": "Sc3Pd", "space_group": "Cmcm", "property": "plasma frequency and Fermi velocity", "method": {"name": "r²SCAN", "program": "The DFT code and BoltzTraP2 26.3.1", "known_error": "In our tests on 28 metals, its plasma frequencies missed the measured ones by 13% in the median and were mostly too high, most of all in the magnets Fe and FeSn, at 1.7 and 2.6 times the measured."}, "notes": ["BoltzTraP2 interpolated the bands from 551 irreducible k-points. The sums over the Fermi surface are at 300 K, without spin–orbit coupling. The plasma frequency is Drude's, unscreened. All electrons are taken to have one mean free path λ, which isn't calculated. Correlations that make electrons heavier are left out.", "These are the figures of the magnetic order that is given, and can change much with that order.", "The remaining notes are on the crystal's structure and ground state.", "r²SCAN can give a metal moments that are too large, or that the real one lacks, and can choose the wrong order."], "caution": "The crystal's structure or ground state is in some doubt; see the notes after the results.", "values": {"plasma_frequency_eV": 2.12, "rms_fermi_velocity_1e5_m_per_s": 2.11, "resistivity_times_mean_free_path_1e-16_ohm_m2": 25.2, "lowest_plasma_frequency_eV": 1.1, "highest_plasma_frequency_eV": 2.62, "resistivity_times_mean_free_path_along_best_axis_1e-16_ohm_m2": 17.2, "resistivity_times_mean_free_path_along_worst_axis_1e-16_ohm_m2": 75.9, "spin_polarisation_of_current_percent": 7}, "structure": {"cell": {"a": 3.409, "b": 11.577, "c": 8.879}, "sites": [["Sc", "4c", 0, 0.062, 0.25], ["Sc", "8f", 0, 0.3651, 0.0604], ["Pd", "4c", 0, 0.7548, 0.25]], "relaxed_in": "r²SCAN", "starting_structure": "a calculated one from the Alexandria database"}, "ground_state": {"method": "r²SCAN", "program": "dft", "energy_above_hull_meV_per_atom": 41, "magnetic_order": "ferromagnetic", "kind_of_order_is_decided_in_this_method": false}, "notes_on_the_results": {"notes": ["The plasma frequency is 2.62 eV along c, 2.32 along a and 1.10 along b, with a root mean square of 2.12.", "The resistivity times λ is 17.2 × 10⁻¹⁶ Ω m² along c, 20.8 along a and 75.9 along b, with a harmonic mean of 25.2.", "The mean plasma frequency is 1.55 eV for the majority spin and 1.44 eV for the minority spin, which add in squares. In these sums the two spins have 0.57 and 0.27 states per eV and atom, with root-mean-square velocities of 1.88 and 2.53 × 10⁵ m/s. With one relaxation time, the current's spin polarisation is 7%, in favour of the majority spin.", "The remaining notes are on the crystal's structure and ground state.", "Another structure of this formula, one built by analogy with a form of Y₃Pd, in space group Pnma, lies 6 meV per atom below the crystal.", "The magnetic order is undecided, since the lowest states are too close to rank with confidence."]}, "run_times": {"this_property": ["r²SCAN single point with band energies, 5 runs (8 atoms, 576 k-points, spin-polarised): from 15 s (bands at 88 k-points) to 51 s (bands at 551 k-points) on 16 vCPUs, summing to 1.9 min.", "BoltzTraP2, band interpolation and Boltzmann transport, 3 runs (8 atoms): from 4 s (15 bands, 88 irreducible k-points) to 5 s (16 bands, 551 irreducible k-points) on 4 vCPUs (Intel Xeon), summing to 14 s.", "Together these used 32 vCPU-minutes."]}}